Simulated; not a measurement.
{"material": "amorphous SiO₂/largely crystalline HfO₂ with an oxide layer of 75% Ba and 25% Sc", "family": "dipole layers between amorphous silica and largely crystalline hafnia", "design": {"dopant": "Ba", "codopant": "Sc", "share": 25}, "added_cations_1e14_per_cm2": {"Ba": 5.44, "Sc": 1.81}, "method": "Learned potentials made this structure. NEP89 quenched the two films, and PET-MAD relaxed them, and then, with every mass set to 25 u, melted the middle of the stack at 5000 K, held it at 3200 K for 4.5 ps, cooled it to 1400 K in 9 ps and then to 100 K, and relaxed it. r²SCAN at 500 eV (PAW, Γ point, dipole correction) then relaxed it for up to 12 steps, towards 0.12 eV/Å. Atoms tagged 0 stayed where the potentials put them, and those tagged 2 moved as one body. The undoped stacks' and crystalline oxides' values were calculated beforehand in the DFT code, with the same PAW files. A threshold shift is the vacuum step of a blank, which is the same stack with a layer of HfO₂, less this stack's.", "check_against_measurements": "This method missed its check: for six elements, differences between mean shifts were 0.32 V off, where 0.25 was allowed and predicting no change gives 0.44. That supports a large change's direction, and not its size. The other quantities are unchecked. No measured shift was compared for Ba. Measured with Sc alone, in other stacks: −0.05 V for a whole film of its oxide, with fixed charge taken out (Adachi et al., ECS Transactions 11(4), 157, 2007).", "limits": "There is no silicon channel, gate metal or fixed charge, and the layer was put at the interface by hand. The potentials have no explicit long-range electrostatics. PET-MAD's energies favour large dipoles more than r²SCAN's do, so it probably exaggerates differences between layers. The slab's free faces can set its gap. The melt's height is fixed by an assumed volume for each oxide, which the added thickness mostly repeats.", "note": "This is one small glass. Its step scatters from glass to glass by 0.6 to 1.2 V, depending on the layer, so only the mean of many is a prediction. A state's shares are as the DFT code divides it among the atoms, and another division would give other shares.", "zero_of_the_shifts": "The blank only adds HfO₂ to HfO₂, which should shift nothing, yet its vacuum step lies 0.26 ± 0.05 V from that of the stack with no layer, for an unknown cause. So the zero of these shifts is unsure by about that much, and those from the blank were mostly more negative than the measured ones.", "threshold_shift_of_all_cells_V": {"mean": -1.13, "standard_error": 0.088, "cells": 126, "mean_from_the_stack_with_no_layer": -0.873}, "r2SCAN": {"vacuum_step_hafnia_less_silica_eV": -1.535, "slab_gap_eV": 3.846, "highest_filled_state_shares": {"O": 0.94, "Si": 0.05, "Hf": 0.0, "Sc": 0.0, "Ba": 0.02}, "lowest_empty_state_shares": {"O": 0.4, "Si": 0.0, "Hf": 0.6, "Sc": 0.0, "Ba": 0.0}, "threshold_shift_V": 0.481, "largest_force_left_eV_per_angstrom": 0.276, "dopants": {"Ba": {"effective_coordination_number": 5.03, "oxygen_bond_angstrom": 2.696, "share_of_its_oxygens_on_Si": 0.6, "share_of_its_oxygens_on_Hf": 0.44}, "Sc": {"effective_coordination_number": 5.74, "oxygen_bond_angstrom": 2.096, "share_of_its_oxygens_on_Si": 0.15, "share_of_its_oxygens_on_Hf": 0.92}}, "Si_O_Si_bridges": 43, "oxygens_on_one_Si": 10, "O_O_bonds": 0}, "structure_from_the_learned_potentials": {"cell_angstrom": [10.5, 10.5, 30.0], "elements": "O Si O O O Si Si Si Si O O Si O O Si O O Si O O O Si O O O O O Si Si Si O O O O O Si O Si O Si O O O Si Si O O O Si Si O O Si O Si O O O O O O Si O O Si O O O O O O Si Hf O O Hf O Hf O Hf O O Hf O Hf O O O O O Hf Hf Hf O O Hf O O O Hf O Hf O Hf O O O O Hf Hf Hf Hf O Hf O O O Hf O O O O O Hf O Hf O O O O Hf O O O O Hf O O O O O Hf O O Sc Ba Ba Sc Ba Ba O Ba O O O O Ba O O O O", "tags": "00010110100001111010110111100011010001011100000110011110100001100101011122221121112222111111222122112222111122111222211221212211111221112122221111111111111111111", "positions_angstrom": [[9.705, 2.914, 5.532], [5.353, 4.503, 6.943], [2.316, 9.972, 6.057], [6.322, 3.366, 10.716], [0.91, 6.389, 7.873], [9.564, 9.896, 11.785], [6.158, 2.131, 13.923], [0.956, 6.766, 6.274], [10.369, 7.066, 11.173], [6.154, 0.969, 8.139], [7.594, 1.298, 5.97], [10.492, 2.656, 8.683], [0.578, 3.699, 7.587], [6.742, 8.501, 9.918], [4.946, 2.602, 11.187], [1.209, 7.187, 10.246], [2.172, 10.067, 10.504], [9.18, 1.547, 6.309], [5.454, 10.393, 10.488], [6.654, 5.392, 6.564], [1.466, 3.713, 11.98], [0.934, 9.459, 17.059], [1.204, 1.643, 9.061], [10.02, 10.257, 17.138], [5.644, 8.626, 12.42], [5.339, 1.763, 12.523], [7.922, 9.786, 11.832], [7.882, 5.614, 7.569], [3.874, 9.891, 6.594], [2.011, 6.292, 9.059], [10.346, 8.429, 12.126], [6.499, 6.009, 10.412], [5.508, 2.968, 6.426], [2.902, 6.039, 12.409], [10.183, 0.298, 5.959], [0.75, 9.684, 6.522], [4.953, 0.424, 5.891], [7.523, 7.154, 9.779], [9.308, 1.839, 7.908], [2.677, 4.728, 11.526], [10.062, 10.422, 10.349], [4.031, 3.842, 11.679], [0.666, 5.363, 5.45], [6.073, 1.426, 6.573], [3.725, 6.947, 6.756], [9.153, 5.271, 6.725], [5.13, 4.514, 8.564], [2.403, 4.981, 9.91], [10.421, 3.953, 11.533], [10.303, 4.247, 6.266], [4.221, 5.457, 6.299], [10.109, 3.56, 9.988], [1.027, 0.057, 9.539], [9.946, 0.444, 12.971], [6.34, 4.557, 9.657], [3.804, 10.355, 8.158], [9.994, 2.417, 14.884], [2.442, 7.147, 5.82], [4.506, 8.368, 6.519], [0.769, 9.697, 8.156], [0.193, 8.203, 6.057], [6.438, 9.354, 11.242], [9.421, 3.047, 12.4], [7.91, 7.113, 8.22], [4.909, 0.551, 9.108], [2.199, 10.471, 17.197], [7.689, 4.542, 8.79], [4.308, 1.895, 9.876], [3.37, 6.848, 8.352], [7.722, 1.541, 13.793], [8.938, 7.164, 10.485], [9.342, 1.877, 13.551], [0.899, 6.521, 24.111], [0.891, 2.519, 22.543], [0.899, 5.044, 22.727], [4.397, 1.267, 24.123], [6.158, 8.854, 20.667], [4.407, 2.16, 20.347], [2.649, 5.371, 24.543], [0.919, 2.424, 20.454], [2.965, 5.541, 17.068], [7.715, 0.54, 18.709], [6.146, 3.93, 23.017], [6.149, 0.119, 24.55], [0.895, 1.264, 24.123], [7.895, 10.298, 22.729], [6.124, 3.542, 20.876], [2.64, 3.659, 20.866], [6.11, 1.054, 20.565], [9.28, 5.366, 17.125], [7.903, 7.352, 20.515], [2.62, 4.955, 19.054], [7.897, 6.52, 24.114], [4.394, 7.768, 22.536], [0.897, 10.299, 22.722], [9.686, 4.924, 19.148], [2.646, 2.561, 24.497], [7.892, 2.521, 22.537], [0.922, 3.556, 18.788], [9.437, 9.998, 19.042], [6.15, 7.81, 24.491], [7.896, 1.269, 24.121], [4.398, 10.295, 22.734], [2.647, 3.929, 23.022], [0.872, 6.119, 18.846], [4.305, 3.401, 18.787], [2.505, 1.167, 20.203], [4.142, 8.441, 18.726], [6.147, 9.182, 23.019], [9.646, 9.185, 23.007], [7.786, 6.89, 17.114], [4.528, 6.966, 17.065], [0.903, 8.963, 18.769], [4.398, 6.515, 24.118], [2.641, 7.813, 24.488], [9.639, 2.565, 24.499], [7.893, 7.77, 22.528], [0.906, 7.531, 20.392], [2.647, 8.884, 20.88], [9.648, 5.376, 24.541], [4.396, 5.044, 22.728], [6.213, 8.505, 17.295], [9.647, 7.816, 24.478], [4.368, 7.378, 20.499], [4.394, 2.517, 22.538], [2.646, 9.181, 23.013], [4.515, 7.446, 15.204], [9.71, 6.363, 20.69], [9.789, 1.159, 20.179], [9.674, 3.647, 20.873], [6.073, 9.846, 18.905], [9.648, 0.121, 24.539], [6.147, 5.369, 24.542], [7.914, 3.402, 18.874], [6.143, 5.722, 17.082], [7.821, 2.134, 20.372], [2.642, 0.119, 24.542], [7.847, 5.894, 19.116], [7.896, 5.048, 22.726], [0.899, 7.77, 22.525], [6.144, 2.562, 24.492], [9.645, 3.932, 23.022], [8.271, 8.351, 18.73], [4.448, 5.94, 19.068], [2.833, 9.99, 19.111], [0.806, 5.927, 15.553], [8.06, 3.027, 16.347], [6.126, 4.831, 19.32], [3.588, 2.075, 16.613], [5.565, 5.938, 13.434], [4.538, 0.612, 18.655], [6.666, 9.353, 14.768], [6.132, 6.34, 20.827], [6.236, 3.678, 14.299], [10.277, 5.583, 11.867], [9.657, 8.927, 20.859], [2.915, 8.712, 12.325], [1.075, 8.272, 16.044], [5.518, 1.28, 15.144], [2.582, 6.348, 20.636], [8.006, 7.277, 15.269]]}, "structure_after_r2SCAN": {"cell_angstrom": [10.5, 10.5, 30.0], "elements": "O Si O O O Si Si Si Si O O Si O O Si O O Si O O O Si O O O O O Si Si Si O O O O O Si O Si O Si O O O Si Si O O O Si Si O O Si O Si O O O O O O Si O O Si O O O O O O Si Hf O O Hf O Hf O Hf O O Hf O Hf O O O O O Hf Hf Hf O O Hf O O O Hf O Hf O Hf O O O O Hf Hf Hf Hf O Hf O O O Hf O O O O O Hf O Hf O O O O Hf O O O O Hf O O O O O Hf O O Sc Ba Ba Sc Ba Ba O Ba O O O O Ba O O O O", "tags": "00010110100001111010110111100011010001011100000110011110100001100101011122221121112222111111222122112222111122111222211221212211111221112122221111111111111111111", "positions_angstrom": [[9.705, 2.914, 5.532], [5.353, 4.503, 6.943], [2.316, 9.972, 6.057], [6.307, 3.319, 10.685], [0.91, 6.389, 7.873], [9.55, 9.908, 11.721], [6.057, 2.107, 13.825], [0.956, 6.766, 6.274], [10.351, 7.086, 11.144], [6.154, 0.969, 8.139], [7.594, 1.298, 5.97], [10.492, 2.656, 8.683], [0.578, 3.699, 7.587], [6.657, 8.448, 9.935], [4.905, 2.591, 11.125], [1.186, 7.178, 10.225], [2.14, 10.051, 10.543], [9.18, 1.547, 6.309], [5.474, 10.418, 10.478], [6.654, 5.392, 6.564], [1.434, 3.71, 11.943], [0.212, 9.484, 16.594], [1.204, 1.643, 9.061], [9.263, 10.264, 16.675], [5.651, 8.679, 12.474], [5.239, 1.718, 12.448], [7.915, 9.771, 11.777], [7.882, 5.614, 7.569], [3.874, 9.891, 6.594], [2.011, 6.292, 9.059], [10.32, 8.447, 12.096], [6.492, 5.976, 10.421], [5.508, 2.968, 6.426], [2.872, 6.049, 12.237], [10.183, 0.298, 5.959], [0.75, 9.684, 6.522], [4.953, 0.424, 5.891], [7.493, 7.135, 9.775], [9.308, 1.839, 7.908], [2.649, 4.705, 11.436], [10.038, 10.44, 10.296], [3.997, 3.826, 11.617], [0.666, 5.363, 5.45], [6.073, 1.426, 6.573], [3.725, 6.947, 6.756], [9.153, 5.271, 6.725], [5.13, 4.514, 8.564], [2.344, 4.92, 9.826], [10.398, 3.985, 11.495], [10.303, 4.247, 6.266], [4.221, 5.457, 6.299], [10.086, 3.583, 9.961], [1.038, 0.053, 9.541], [9.894, 0.473, 12.909], [6.34, 4.535, 9.655], [3.804, 10.355, 8.158], [9.947, 2.406, 14.796], [2.442, 7.147, 5.82], [4.506, 8.368, 6.519], [0.769, 9.697, 8.156], [0.193, 8.203, 6.057], [6.404, 9.345, 11.241], [9.361, 3.115, 12.352], [7.91, 7.113, 8.22], [4.909, 0.551, 9.108], [1.48, 10.486, 16.75], [7.689, 4.542, 8.79], [4.267, 1.894, 9.818], [3.37, 6.848, 8.352], [7.656, 1.57, 13.653], [8.904, 7.169, 10.491], [9.281, 1.912, 13.453], [0.168, 6.442, 23.694], [0.159, 2.439, 22.126], [0.167, 4.965, 22.31], [3.666, 1.188, 23.707], [5.457, 8.783, 20.218], [3.661, 2.099, 19.929], [1.917, 5.291, 24.126], [0.194, 2.366, 20.047], [2.223, 5.527, 16.689], [6.998, 0.437, 18.267], [5.415, 3.851, 22.6], [5.418, 0.039, 24.133], [0.164, 1.184, 23.706], [7.164, 10.218, 22.312], [5.354, 3.46, 20.472], [1.914, 3.591, 20.449], [5.371, 0.969, 20.136], [8.564, 5.216, 16.802], [7.158, 7.29, 20.102], [1.896, 4.913, 18.628], [7.166, 6.44, 23.697], [3.662, 7.688, 22.119], [0.166, 10.22, 22.305], [8.976, 4.887, 18.804], [1.914, 2.481, 24.081], [7.161, 2.441, 22.121], [0.164, 3.518, 18.398], [8.724, 9.916, 18.63], [5.418, 7.73, 24.074], [7.165, 1.189, 23.705], [3.667, 10.216, 22.318], [1.916, 3.849, 22.605], [0.133, 6.101, 18.436], [3.555, 3.34, 18.362], [1.765, 1.104, 19.795], [3.44, 8.426, 18.307], [5.415, 9.102, 22.602], [8.915, 9.105, 22.591], [7.065, 6.733, 16.767], [3.798, 6.958, 16.642], [0.174, 8.956, 18.296], [3.666, 6.435, 23.702], [1.909, 7.733, 24.072], [8.908, 2.485, 24.083], [7.161, 7.69, 22.112], [0.187, 7.488, 19.972], [1.906, 8.828, 20.444], [8.917, 5.296, 24.124], [3.665, 4.964, 22.311], [5.567, 8.419, 16.892], [8.916, 7.736, 24.062], [3.646, 7.32, 20.076], [3.662, 2.437, 22.121], [1.914, 9.102, 22.597], [3.695, 7.418, 14.815], [8.982, 6.322, 20.306], [9.062, 1.111, 19.715], [8.949, 3.579, 20.481], [5.319, 9.783, 18.455], [8.917, 0.041, 24.122], [5.416, 5.289, 24.125], [7.136, 3.334, 18.546], [5.385, 5.689, 16.593], [7.077, 2.039, 19.995], [1.911, 0.039, 24.125], [7.095, 5.814, 18.73], [7.165, 4.968, 22.309], [0.168, 7.69, 22.108], [5.413, 2.482, 24.076], [8.914, 3.853, 22.606], [7.645, 8.229, 18.29], [3.733, 5.892, 18.656], [2.092, 9.959, 18.672], [0.038, 5.881, 15.229], [7.901, 2.598, 16.265], [5.38, 4.739, 18.916], [3.144, 1.994, 16.112], [5.414, 5.95, 13.43], [3.8, 0.575, 18.236], [7.03, 9.516, 14.63], [5.397, 6.267, 20.437], [6.114, 3.634, 14.224], [10.256, 5.608, 11.869], [8.934, 8.887, 20.44], [2.877, 8.665, 12.498], [0.31, 8.316, 15.556], [5.47, 1.19, 15.029], [1.854, 6.294, 20.212], [7.539, 7.117, 14.949]]}, "run_times": ["melt and quench of 2 cells with the learned potential PET-MAD, 64 runs (161 atoms): 2,143 to 4,355 s each on 4 vCPUs (AMD EPYC, Intel Xeon).", "r²SCAN relaxation, 127 runs (161 atoms): 105 to 1,159 s each on 16 vCPUs (AMD EPYC, Intel Xeon).", "HSE06 single point, 4 runs (161 atoms): 403 to 1,160 s each on 16 vCPUs (AMD EPYC, Intel Xeon)."]}